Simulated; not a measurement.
{"formula": "Mo2Co3Ir3", "space_group": "Pm", "property": "magnetic ground state among collinear orders", "method": {"name": "r²SCAN", "program": "dft", "known_error": "On metals of V to Ni other than oxides and halides in our tests, it told rightly whether a magnet has a net moment or is an antiferromagnet in 82 of 96, made strong magnets' net moments 14% too large on average, and gave moments to 13 of 22 that have no magnetic order. Its competing phases and elements may have used any of our builds. Put on one zero, their energies agreed within 0.13 meV per atom in nine of ten, but about one magnetic run in fifty ended in another state."}, "notes": ["The moments are spins alone, and a site's is that within a sphere whose radius is about 0.4 of its atom's shortest bond.", "A label such as Mo1 counts that element's sites, in the structure's order.", "The values with spin–orbit coupling rest on a further run, with no atom moved and the spins started along c. All the others leave it out.", "r²SCAN puts the magnetic metals Cr, Fe and Co too low in energy beside many of their compounds, so one that has been made can seem unstable, most of all where that element is among its competing phases.", "Plain r²SCAN's moments in the antiferromagnetic metals that we tested were about right where the measured ones are large, but 1 to 2 μB too high where those are about 2 μB or less. Plain r²SCAN also gives moments, small or large, to many metals that have no magnetic order."], "caution": "Some of these results are doubtful; see the notes after them.", "values": {"magnetic_order": "antiferromagnetic", "kind_of_order_is_decided_in_this_method": true, "net_moment_μB_per_formula_unit": 0.0, "site_moments_μB": {"Mo1": [0.08, -0.08], "Mo2": [0.11, -0.11], "Co1": [1.57, -1.57], "Co2": [1.53, -1.53], "Co3": [1.37, -1.37], "Ir1": [0.05, -0.05], "Ir2": [0.08, -0.08], "Ir3": [0.06, -0.06]}, "with_spin_orbit": {"sizes_of_spin_moments_μB": {"Co": {"from": 1.35, "to": 1.56}}}, "without_it_on_the_same_k_points": {"sizes_of_spin_moments_μB": {"Co": {"from": 1.36, "to": 1.57}}}, "list_of_orders": [{"order": "the ground state's order (spins opposed in none of the Co1–Co3 pairs at 2.59 Å, none of the Co1–Co2 pairs at 2.66 Å, none at 2.69 Å and all of the Co2–Co3 pairs at 3.79 Å)", "energy_meV_per_magnetic_atom": -3.0}, {"order": "parallel spins", "energy_meV_per_magnetic_atom": 0}, {"order": "spins opposed in none of the Co1–Co3 pairs at 2.59 Å, none of the Co1–Co2 pairs at 2.66 Å, all at 2.69 Å and none of the Co2–Co3 pairs at 3.79 Å", "energy_meV_per_magnetic_atom": 0.3}, {"order": "spins opposed in all of the Co1–Co3 pairs at 2.59 Å, none of the Co1–Co2 pairs at 2.66 Å, none at 2.69 Å and none of the Co2–Co3 pairs at 3.79 Å", "energy_meV_per_magnetic_atom": 13.6}]}, "structure": {"cell": {"a": 5.317, "b": 4.269, "c": 5.334, "beta": 119.45}, "sites": [["Mo", "1a", 0, 0, 0], ["Mo", "1b", 0.3208, 0.5, 0.6617], ["Co", "1a", 0.4804, 0, 0.9888], ["Co", "1a", 0.9883, 0, 0.4945], ["Co", "1b", 0.3277, 0.5, 0.1524], ["Ir", "1a", 0.483, 0, 0.4821], ["Ir", "1b", 0.8195, 0.5, 0.16], ["Ir", "1b", 0.8372, 0.5, 0.66]], "relaxed_in": "r²SCAN", "starting_structure": "a calculated one from the Open Quantum Materials Database"}, "ground_state": {"method": "r²SCAN", "program": "dft", "energy_above_hull_meV_per_atom": 70}, "notes_on_the_results": {"notes": ["By their coarse meshes of k-points, the list's energies can be several meV off.", "Spins are parallel out to 3.73 Å, and opposed in all of the Co2–Co3 pairs at 3.79 Å and in none of the Co1–Co1 pairs at 4.27 Å. The spins form (1 0 −1) layers 1.5 to 3.1 Å apart, two up and two down.", "This is the lowest state found from 25 collinear starts. The list's distances and energies, per Co, are from rougher runs with fewer k-points, on the structure relaxed from parallel spins. With the two compared states relaxed and with the full k-points, this state lies 4.2 meV per Co below parallel spins. The list leaves out further states, from +9.3 up."]}}